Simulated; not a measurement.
{"property": "core-level binding energies and their shifts (XPS)", "surface": "bare InP(110)", "species": "EtOH (ethanol), adsorbed whole. Its O is bonded to 1 In of the surface.", "structure_from": "r²SCAN+rVV10 in our DFT code relaxed it, after a search with a learned potential. It's the lowest structure found in which the adsorbate stays whole, and its reactions, which may lead lower, weren't searched for. In that functional it lies at -1.09 eV from the clean slab and the free adsorbate.", "series": ["Core levels after adsorption of water and the alcohols, ROH, on bare InP(110), changing the group R", "Core levels after adsorption of ethyl compounds, EtX, on bare InP(110), changing the head group X", "Core levels after adsorption of EtOH on the bare (110) faces of zinc-blende semiconductors, changing the compound"], "slab": "The slab was cut from the bulk crystal, with 5 atomic layers and a bare, relaxed back. The lowest 2 are held. Here its cell has 30 In, 30 P, 2 C, O and 6 H in all, on 1.47 nm², which makes 0.68 of the added species per nm².", "definition": "A binding energy is the energy that takes one electron out of that atom's core shell, with the other electrons relaxed and the nuclei held, as in the main line of an X-ray photoelectron spectrum (XPS). It counts from the clean face's vacuum level, with the substrate's own lines held where they are on the clean face, as spectra are aligned in practice. A measured spectrum counts from the sample's Fermi level, and so lies several eV lower, so it's the distances between the lines here, the substrate's included, that compare with one. A shift is this line less the other, so that a positive one is a higher binding energy. Its initial-state part is the change in the depth of the shell's Kohn–Sham level without a hole, and its final-state part is the rest, which is negative where the hole is better screened. Satellites, multiplets and vibrations are left out.", "method": "Plane-wave PAW DFT in VASP 6.6.1, in r²SCAN, HSE06 and PBEsol, all on that one structure, with a cutoff of 450 eV, real-space projectors, Gaussian smearing of 0.05 eV, a shifted 2×2 mesh, and the Coulomb kernel cut off across the vacuum. The PAW files are In_d, P_GW, C, O and H. Each energy is the difference of two self-consistent total energies, with and without the hole (ΔSCF). The hole is spherical and has no spin, and the rest of the core is frozen. The runs have no spin. The electron leaves the slab. Our own classical correction turns the thin slab, with a hole in every cell, into a thick solid with one hole. It treats the hole as a charge in a layered dielectric (after Komsa and Pasquarello, Phys. Rev. Lett. 110, 095505, 2013), whose permittivity is the slab's own answer to a field in r²SCAN. With a hole the bands' fillings are held, with few or no empty bands, so VASP's warnings of too few bands and of their order are expected. The energy is minimised until a step gains under 3 meV, or for at most 16 steps (twice, if those still gain over 30), in PBEsol from the ground state's orbitals, and then in each other functional from the last one's. That aims at the state which grows out of the ground state, though where the hole pulls an empty level down, electrons can drift into it. HSE06 took one point of that mesh, plus r²SCAN's change from there to the whole mesh. Charges are Bader's, from critic2, and count the hole's own. They're only a rough guide to a shift, since a hole makes its atom's basin swell, and the border between two atoms of one element moves easily. So a species' gain of Bader electrons overstates what the hole draws from the slab, most of all where its atom is bonded to the surface. A bond here is a distance within about 0.4 Å of the sum of two covalent radii.", "scale": "The calculation gives only differences, so each functional is made to match one measured line of each element, which no shift depends on: O 1s at 539.9 eV in H2O gas (as given by Ozaki et al., 2016); C 1s at 290.84 eV in CH4 gas (as given by Wang and Chong, 2025); In 3d5/2 at 443.9 eV from the Fermi level in indium (as given by the X-Ray Data Booklet), with HSE06 made to match r²SCAN on InMe3 gas instead; P 2p3/2 at 137.04 eV in PH3 gas (our estimate from the 136.87 eV of Perry et al., 1974, on a later calibration). ", "known_errors": "Our lab check was on bare and ended faces of Si, Ge, diamond and SiC, small organic molecules on Si and Ge, and bare III–V faces. r²SCAN missed 31 measured shifts between two lines of one element in one sample by 0.12 eV on average, or 25% of their mean size (HSE06 by 0.12 eV and PBEsol by 0.14 eV), and by 0.6 at most, and had the right sign in 24 of the 25 of 0.2 eV or more. It missed 6 distances between lines of unlike elements by 0.17 eV on average, or 0.06% (HSE06 by 0.16 eV and PBEsol by 0.24 eV), and by 0.3 at most. In a change of those from one species or surface to another it missed by 0.23 eV, or 25% of the changes' mean size. That met our own marks. It had no case like this one, with such a species on this sort of substrate, so these values' errors may be larger. The scale of In is set in a metallic crystal, and carries over to other materials less well. On such scales r²SCAN's binding energies of gases were off from measurements by -0.1 to +0.1 eV for Sn, -1.2 to -0.3 eV for Ti, -1.1 to -0.3 eV for Cr, +0.3 to +0.4 eV for Fe and +0.2 to +0.9 eV for Co (at most 0.3%), and no other element was tested. A distance between such a line and another element's has that error too, and shifts between like compounds should be surer. On the molecules by which we chose the PAW files, r²SCAN's shifts differed on average from those of all-electron PySCF, whose whole core relaxes, by 0.03 eV for O (2%; 8 molecules; 0.05 eV in the final-state part alone), 0.05 eV for C (1%; 10 molecules; 0.03 eV in the final-state part alone), 0.04 eV for In (2%; 3 molecules; 0.08 eV in the final-state part alone) and 0.25 eV for P (7%; 6 molecules; 0.10 eV in the final-state part alone). In tests on a few insulators and semiconductors, a line moved by 0.03 eV on average and 0.16 at most with the holes twice as far apart, at the same coverage (21 holes, in PBEsol); by 0.03 eV on average and 0.10 at most with a thicker slab (9 holes, in PBEsol); by 0.01 eV on average and 0.08 at most with a finer k-mesh (15 holes, in PBEsol); by 0.03 eV on average and 0.13 at most with a cutoff of 600 eV and exact projectors (9 holes, in r²SCAN). Between our thin slabs of one compound, the distance of the substrate's own lines from each other varies by up to about 0.4 eV (0.7 in SrTiO₃). No shift of a surface species from a free molecule was checked against measurements, and such a one also has the error of the face's vacuum level. The lines are for this coverage, and include the field of the species in the other cells. In three PBEsol tests outside metals, a quarter of the coverage moved a line by 0.14 to 0.37 eV, or 14 to 27% of the species' change to the vacuum level. A line also depends on its structure: bonds 0.02 Å shorter moved one molecule's Hf 4f by 0.22 eV.", "substrate": {"about": "Its own lines are of a hole on one atom near the clean slab's middle, which is only 4 Å under its outermost atoms, moved by their initial-state shifts to the mean of that element's atoms there.", "binding_energy_eV": {"In 3d5/2": {"r²SCAN": 449.21, "HSE06": 449.18, "PBEsol": 449.12}, "P 2p3/2": {"r²SCAN": 133.32, "HSE06": 133.34, "PBEsol": 133.51}}, "electronic_permittivity_in_the_slab's_middle_in_r²SCAN": 9.9, "change_of_the_vacuum_level_from_the_clean_face's_in_r²SCAN_eV": -0.49}, "lines": [{"line": "O 1s", "atom": "O1", "which_is": "O in EtOH, bonded to H and C, and to In of the surface", "atoms_like_it_with_itself": 1, "bond_lengths_ang": {"H": [0.98], "C": [1.45], "surface In": [2.31]}, "height_over_the_clean_face's_outermost_heavy_atom_ang": 1.1, "binding_energy_eV": {"r²SCAN": 538.06, "HSE06": 538.04, "PBEsol": 538.02}, "shifts": [{"from": "free EtOH's O bonded to H and C", "eV": {"r²SCAN": -0.7, "HSE06": -0.72, "PBEsol": -0.81}, "initial-state_part_in_r²SCAN_eV": 1.94, "final-state_part_in_r²SCAN_eV": -2.64}], "in_r²SCAN": {"bader_charge_without_and_with_the_hole_e": [-1.22, -0.77], "species'_gain_of_bader_electrons_with_the_hole": 0.25, "correction_for_the_hole's_images_already_included_eV": 2.27}}, {"line": "C 1s", "atom": "C2", "which_is": "C in EtOH, bonded to 2 H, O and C", "atoms_like_it_with_itself": 1, "bond_lengths_ang": {"H": [1.09, 1.09], "O": [1.45], "C": [1.5]}, "height_over_the_clean_face's_outermost_heavy_atom_ang": 2.4, "binding_energy_eV": {"r²SCAN": 291.79, "HSE06": 291.82, "PBEsol": 291.7}, "shifts": [{"from": "free EtOH's C bonded to 2 H, O and C", "eV": {"r²SCAN": -0.55, "HSE06": -0.55, "PBEsol": -0.65}, "initial-state_part_in_r²SCAN_eV": 1.16, "final-state_part_in_r²SCAN_eV": -1.71}], "in_r²SCAN": {"bader_charge_without_and_with_the_hole_e": [0.4, -0.6], "species'_gain_of_bader_electrons_with_the_hole": 0.17, "correction_for_the_hole's_images_already_included_eV": 2.47}}, {"line": "C 1s", "atom": "C3", "which_is": "C in EtOH, bonded to 3 H and C", "atoms_like_it_with_itself": 1, "bond_lengths_ang": {"H": [1.09, 1.09, 1.09], "C": [1.5]}, "height_over_the_clean_face's_outermost_heavy_atom_ang": 3.1, "binding_energy_eV": {"r²SCAN": 290.25, "HSE06": 290.24, "PBEsol": 290.2}, "shifts": [{"from": "free EtOH's C bonded to 3 H and C", "eV": {"r²SCAN": -0.48, "HSE06": -0.51, "PBEsol": -0.57}, "initial-state_part_in_r²SCAN_eV": 0.95, "final-state_part_in_r²SCAN_eV": -1.43}], "in_r²SCAN": {"bader_charge_without_and_with_the_hole_e": [0.03, -1.12], "species'_gain_of_bader_electrons_with_the_hole": 0.11, "correction_for_the_hole's_images_already_included_eV": 2.64}}, {"line": "In 3d5/2", "atom": "In4", "which_is": "surface In bonded to 3 P, and to O of the species", "atoms_like_it_with_itself": 1, "bond_lengths_ang": {"P": [2.53, 2.53, 2.54], "species O": [2.31]}, "height_over_the_clean_face's_outermost_heavy_atom_ang": -0.5, "binding_energy_eV": {"r²SCAN": 449.32, "HSE06": 449.29, "PBEsol": 449.21}, "shifts": [{"from": "the substrate's own line", "eV": {"r²SCAN": 0.11, "HSE06": 0.11, "PBEsol": 0.09}, "initial-state_part_in_r²SCAN_eV": -0.15, "final-state_part_in_r²SCAN_eV": 0.26}], "in_r²SCAN": {"bader_charge_without_and_with_the_hole_e": [1.01, 1.18], "correction_for_the_hole's_images_already_included_eV": 2.0}}], "agreement_of_the_functionals": {"shifts_whose_sign_they_agree_on": 3, "shifts_whose_sign_they_disagree_on": 0, "other_shifts_within_0.1_eV_of_zero_in_one_or_more": 1, "their_mean_span": "0.08 eV, or 17% of the shifts' mean size"}, "clean_face's_top_atoms'_binding_energies_in_r²SCAN_eV": ["In bonded to 3 P, 0.7 Å deep: 449.51"], "structure": {"about": "In Å, with z along the outward normal. The atoms with lines are numbered, and the rest of the species and the slab's nearest atoms follow.", "cell_ang": [[12.486, 0.0, 0.0], [0.0, 11.772, 0.0], [0.0, 0.0, 23.0]], "atoms": ["O1 0.00 0.00 0.00", "C2 -0.56 0.28 1.31", "C3 0.32 1.28 2.00", "In4 0.30 1.66 -1.58", "H 0.34 2.23 1.46", "H 1.34 0.90 2.09", "H -0.07 1.48 3.00", "H -0.61 -0.67 1.85", "H -1.58 0.66 1.18", "H -0.46 -0.78 -0.37", "P -1.70 -2.81 -1.13", "P 0.35 -0.07 -3.44", "P -1.75 3.06 -1.08", "P 2.38 3.01 -1.07", "In -1.72 -1.54 -3.38"]}, "run_times": ["the ground state of a slab in VASP, in PBEsol and then r²SCAN, with its answer to a field (69 atoms): 913 s on 16 vCPUs (AMD EPYC).", "the ground state of a slab in VASP, in PBEsol and then r²SCAN and then HSE06 (69 atoms): 1,099 s on 16 vCPUs (AMD EPYC).", "a core hole of a slab in VASP, in PBEsol and then r²SCAN, 4 runs (69 atoms): 454 to 736 s each on 16 vCPUs (AMD EPYC, Intel Xeon).", "a core hole of a slab in VASP, in PBEsol and then r²SCAN and then HSE06, 4 runs (69 atoms): 967 to 1,481 s each on 16 vCPUs (AMD EPYC)."]}